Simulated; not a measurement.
{"formula": "Y3RhIr2", "space_group": "P4/mmm", "property": "magnetic moments under pressure", "method": {"name": "r²SCAN, from cells of slightly less and more volume with the shape and atoms relaxed, at 0 K", "program": "dft", "known_error": "In our tests of r²SCAN on three strongly magnetic metals, the net moment's fall with pressure was within 12% of the measured one in two of them, but three times too small in YFe₂, and in 29 crystals whose d ln m/d ln V was 1 or more, another meta-GGA found no magnetic order in half, and typically differed by a factor of two in the rest."}, "notes": ["The values leave out spin–orbit coupling."], "caution": "Some of these results are doubtful; see the notes after them.", "values": {"log_moment_slope_with_log_volume": 5.39, "hydrostatic_bulk_modulus_GPa": 130}, "structure": {"cell": {"a": 3.423, "c": 10.211}, "sites": [["Y", "1a", 0, 0, 0], ["Y", "2g", 0, 0, 0.3326], ["Rh", "1d", 0.5, 0.5, 0.5], ["Ir", "2h", 0.5, 0.5, 0.1683]], "relaxed_in": "r²SCAN", "starting_structure": "a calculated one from the Alexandria database"}, "ground_state": {"method": "r²SCAN", "program": "dft", "energy_above_hull_meV_per_atom": 11, "magnetic_order": "ferromagnetic", "kind_of_order_is_decided_in_this_method": false}, "notes_on_the_results": {"notes": ["With 2% less and more volume (steps of 0.02 in ln V), and the shape and atoms relaxed, in the same magnetic order, the pressure changes by +2.70 and −2.48 GPa, which is a bulk modulus of 130 GPa. Each 1% of volume changes a by 0.28% and c by 0.44%.", "The integral of the spin density's size, which is 0.11 μB per atom, changes by −10.59% when squeezed and by +10.96% when stretched, so d ln m/d ln V is 5.39. The net moment changes by −0.024 and +0.023 μB per formula unit.", "Its elastic constants didn't settle whether the structure is mechanically stable, and these results are for it with its symmetry kept.", "The remaining notes are on the crystal's structure and ground state.", "The magnetic order is undecided, since the lowest states are too close to rank with confidence. DFT often gives a metal weak moments that the real one lacks, so this one's may not be real."]}, "run_times": {"this_property": ["r²SCAN relaxation in a fixed cell, 7 runs (6 atoms, 726 k-points, spin-polarised): from 7 s (1 step) to 19 s (3 steps) on 16 vCPUs, summing to 97 s."]}}